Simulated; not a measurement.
{"formula": "TiVO4", "space_group": "Cmmm", "property": "relaxed structure and formation energy", "method": {"name": "r²SCAN+U (U = 1.4 eV on Ti and 1 eV on V)", "program": "dft", "known_error": "On oxides and halides with a U in our tests, it missed measured formation enthalpies by 0.03 eV per atom and volumes by 1% on average. Its competing phases and elements may have used one too. Put on one zero, their energies agreed within 0.13 meV per atom in nine of ten, but about one magnetic run in fifty ended in another state."}, "notes": ["A learned potential took the relaxation's first steps, and DFT finished it. No distortion of lower symmetry was looked for, except any that an order of spins or orbitals brings, so the crystal may be unstable against one.", "The hull is built from a list of measured and predicted phases of these elements, in the same method. Most of those were relaxed by a learned potential and then loosely by DFT, which in a few left the potential's cell as it was.", "The energies of the metals with a U, and of O₂, F₂ and Cl₂, each have a shift that is fitted to measured formation enthalpies.", "A label such as O1 counts that element's sites, in the structure's order.", "The formation energy is relative to Ti's fitted energy, V's fitted energy and O₂'s fitted energy.", "The relaxed crystal is itself among the listed phases, one from the Materials Project.", "Its gap is called direct or indirect in the zone of the magnetic cell, which is 4 times as large as the crystal's primitive cell and folds its bands.", "In our tests on six oxides and oxyhalides of Ti or V with one d electron, the gap in r²SCAN with a U was 0.1 to 0.7 eV too narrow in three, but about 0.8 too wide in the three whose measured gaps are only 0.1 to 0.2 eV.", "r²SCAN+U can choose the wrong magnetic order, or give one to a crystal that really has none.", "A U can give moments to a compound with one d electron that really has none, as it does the metal SrVO₃, and VO₂, whose ions really pair."], "caution": "Some of these results are doubtful; see the notes after them.", "structure": {"cell": {"a": 6.364, "b": 6.409, "c": 2.981}, "sites": [["Ti", "2a", 0, 0, 0], ["V", "2c", 0.5, 0, 0.5], ["O", "4h", 0.2007, 0, 0.5], ["O", "4i", 0, 0.3048, 0]], "relaxed_in": "r²SCAN+U (U = 1.4 eV on Ti and 1 eV on V)", "before_relaxation": {"source": "a calculated one from the Alexandria database", "space_group": "Cmmm", "cell": {"a": 6.462, "b": 6.499, "c": 3.003}, "sites": [["Ti", "2a", 0, 0, 0], ["V", "2c", 0.5, 0, 0.5], ["O", "4h", 0.199, 0, 0.5], ["O", "4i", 0, 0.3038, 0]]}}, "values": {"formation_energy_eV_per_atom": -2.858, "energy_above_hull_meV_per_atom": 25, "band_gap_eV": 0.82, "gap_is_direct": false, "least_direct_gap_eV": 1.11, "density_g_per_cm3": 4.45, "volume_Å3_per_atom": 10.13, "magnetic_order": "antiferromagnetic", "kind_of_order_is_decided_in_this_method": true, "net_moment_μB_per_formula_unit": 0.0, "dimensions_of_bonding": 3, "is_polar": false, "nearest_neighbours_Å": {"V–O": 1.9, "Ti–O": 1.95}, "neighbours": {"Ti": "6 O (2 at 1.95 and 4 at 1.96 Å) [TiO₆ octahedron, angles 81 to 99°]", "V": "6 O (2 at 1.90 and 4 at 1.95 Å) [VO₆ octahedron, angles 80 to 100°]", "O1": "1 V at 1.90 Å and 2 Ti at 1.96 Å", "O2": "2 V at 1.95 Å and 1 Ti at 1.95 Å"}, "shortest_distances_of_other_pairs_Å": {"Ti–Ti": 2.98, "V–V": 2.98, "Ti–V": 3.51}, "lowest_mixture_of_other_formulas": [{"formula": "TiO2", "space_group": "I4_1/amd", "share_of_atoms": 0.5, "formation_energy_eV_per_atom": -3.301, "structure_is_from": "the Materials Project"}, {"formula": "VO2", "space_group": "P2_1/c", "share_of_atoms": 0.5, "formation_energy_eV_per_atom": -2.465, "structure_is_from": "our own calculations"}], "energy_above_that_mixture_meV_per_atom": 25}, "notes_on_the_results": {"notes": ["Through its 6 O, Ti shares edges with 2 Ti, and corners with 8 V. Through its 6 O, V shares edges with 2 V, and corners with 8 Ti.", "Another structure of this formula, one from Alexandria in space group C2/m, lies 20 meV per atom below the crystal. That structure has a formation energy of −2.878 eV per atom and 11.7 Å³ per atom, and is listed with 12 atoms in its primitive cell. On its own mesh of k-points, that structure's gap is 1.2 eV in r²SCAN+U (a full calculation may find another magnetic order, and a gap that differs by about 1 eV).", "The TiO₂ in the mixture lies 8 meV per atom below its usual form, which is in space group P4_2/mnm (COD 9001681).", "Another structure of this formula, one from the Materials Project in space group P2_1/c, lies 30 meV per atom above the crystal.", "Occupations of the d shells' natural orbitals, out of 1 for each spin, with U = 1.4 eV on Ti and 1 eV on V: Ti, 0.30, 0.29, 0.17, 0.16, 0.12 in both spins; V, majority 0.98, 0.36, 0.30, 0.22, 0.21 and minority 0.30 × 2, 0.17, 0.16, 0.10.", "The electrons with a U may settle in several states, and this is the lowest that a search found in this cell."]}, "run_times": {"relaxation_and_ground_state": ["The learned potential PET-OMat, first guess at the structure, which DFT may not use (6 atoms): 11 s on 4 vCPUs (AMD EPYC).", "r²SCAN+U single point, 19 runs: from 6 s (6 atoms, 144 k-points, spin-polarised) to 30 s (24 atoms, 75 k-points, spin-polarised, light settings) on 4 vCPUs (AMD EPYC), summing to 4.1 min.", "r²SCAN+U single point, 8 runs (spin-polarised): from 9 s (24 atoms, 96 k-points, light settings) to 27 s (24 atoms, 192 k-points) on 16 vCPUs, summing to 1.8 min.", "r²SCAN+U search for the lowest filling of the orbitals, 2 runs (spin-polarised, light settings): 13 s (6 atoms, 54 k-points) and 14 s (24 atoms, 18 k-points) on 4 vCPUs (AMD EPYC).", "r²SCAN+U relaxation (6 atoms, 300 k-points, spin-polarised, 6 steps): 15 s on 4 vCPUs (AMD EPYC).", "r²SCAN+U relaxation (24 atoms, 80 k-points, spin-polarised, 5 steps): 24 s on 16 vCPUs (AMD EPYC).", "r²SCAN+U single point with band energies, 3 runs (24 atoms, 192 k-points, spin-polarised): from 17 s (bands at 20 k-points) to 31 s (bands at 113 k-points) on 16 vCPUs (AMD EPYC), summing to 67 s.", "Together these used 74 vCPU-minutes."]}}